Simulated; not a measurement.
{"formula": "SrZrPt2", "space_group": "P4/mmm", "property": "relaxed structure and formation energy", "method": {"name": "r²SCAN", "program": "our DFT code", "known_error": "On alloys and other crystals with few anions or none in our tests, it missed measured formation enthalpies by 0.05 eV per atom and volumes by 1.5% on average. Its competing phases and elements may have used any of our builds. Put on one zero, their energies agreed within 0.13 meV per atom in nine of ten, but about one magnetic run in fifty ended in another state."}, "notes": ["A learned potential took the relaxation's first steps, and DFT finished it. No distortion of lower symmetry was looked for, except any that an order of spins or orbitals brings, so the crystal may be unstable against one.", "The values with spin–orbit coupling rest on a further run, with no atom moved. All the others leave it out. In our tests on six compounds, our DFT code and VASP differed by 0.01 eV per atom on average in the coupling's effect on the formation energy.", "The hull is built from a list of measured and predicted phases of these elements, in the same method. Most of those were relaxed by a learned potential and then loosely by DFT, which in a few left the potential's cell as it was.", "In our tests the cohesive energies of 22 transition metals missed by 0.4 eV per atom on average, and a compound carries its elements' errors in proportion.", "The states at the Fermi level are averaged over about 0.1 eV.", "Our list of phases has no other structure of this formula, so none was compared."], "values": {"formation_energy_eV_per_atom": -0.987, "energy_above_hull_meV_per_atom": 67, "cohesive_energy_eV_per_atom": 5.7, "band_gap_eV": 0.0, "states_at_fermi_level_per_eV_per_atom": 0.51, "unenhanced_sommerfeld_coefficient_mJ_per_K2_per_mol_of_atoms": 1.21, "density_g_per_cm3": 10.84, "volume_Å3_per_atom": 21.78, "magnetic_order": "none", "formation_energy_with_spin_orbit_eV_per_atom": -0.954, "band_gap_with_spin_orbit_eV": 0.0, "states_at_fermi_level_with_spin_orbit_per_eV_per_atom": 0.54, "dimensions_of_bonding": 3, "is_polar": false, "nearest_neighbours_Å": {"Zr–Pt": 2.82, "Sr–Pt": 3.32}, "neighbours": {"Sr": "8 Pt at 3.32 Å and 4 Sr at 3.42 Å", "Zr": "8 Pt at 2.82 Å and 4 Zr at 3.42 Å", "Pt": "4 Zr at 2.82 Å, 5 Pt (1 at 2.88 and 4 at 3.42 Å) and 4 Sr at 3.32 Å"}, "shortest_distances_of_other_pairs_Å": {"Sr–Zr": 3.72}, "lowest_mixture_of_other_formulas": [{"formula": "SrPt", "space_group": "P6_3/mmc", "share_of_atoms": 0.5, "formation_energy_eV_per_atom": -0.902, "structure_is_by_analogy": true}, {"formula": "ZrPt", "space_group": "Cmcm", "share_of_atoms": 0.5, "formation_energy_eV_per_atom": -1.207, "structure_is_from": "the Materials Project"}], "energy_above_that_mixture_meV_per_atom": 67}, "structure": {"cell": {"a": 3.422, "c": 7.439}, "sites": [["Sr", "1a", 0, 0, 0], ["Zr", "1b", 0, 0, 0.5], ["Pt", "2h", 0.5, 0.5, 0.3061]], "relaxed_in": "r²SCAN", "before_relaxation": {"source": "a calculated one from the Alexandria database", "space_group": "P4/mmm", "cell": {"a": 3.435, "c": 7.511}, "sites": [["Sr", "1a", 0, 0, 0], ["Zr", "1b", 0, 0, 0.5], ["Pt", "2h", 0.5, 0.5, 0.3048]]}}, "notes_on_the_results": {"notes": ["The formation energy is relative to fcc Sr (ferromagnetic in r²SCAN, unlike the real metal; the moments lower that metal by about 8 meV per Sr atom), ω-Zr (lower in r²SCAN than its usual form) and fcc Pt.", "No lower state came from starting with parallel or opposed spins."]}, "run_times": {"relaxation_and_ground_state": ["The learned potential PET-MAD, first guess at the structure, which DFT may not use (4 atoms): 11 s on 4 vCPUs (AMD EPYC).", "Our DFT code, r²SCAN single point, 10 runs: from 7 s (4 atoms, 100 k-points, spin-polarised) to 21 s (8 atoms, 200 k-points, spin-polarised, light settings) on 4 vCPUs (Intel Xeon), summing to 2.2 min.", "Our DFT code, r²SCAN relaxation (4 atoms, 432 k-points, 5 steps): 20 s on 4 vCPUs (Intel Xeon).", "Our DFT code, r²SCAN relaxation (4 atoms, 2,352 k-points, 5 steps): 18 s on 16 vCPUs (Intel Xeon).", "Our DFT code, r²SCAN single point with band energies (4 atoms, 486 k-points, bands at 228 k-points): 18 s on 4 vCPUs (Intel Xeon).", "Our DFT code, r²SCAN single point with density of states (4 atoms, 1,600 k-points): 26 s on 4 vCPUs (Intel Xeon).", "Our DFT code, r²SCAN+SOC single point with density of states (4 atoms, 1,600 k-points): 12 s on 16 vCPUs (AMD EPYC).", "Together these used 22 vCPU-minutes."]}}